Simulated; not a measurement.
{"formula": "Rb2KAlH6", "space_group": "Fm-3m", "property": "electric field gradients and quadrupole couplings", "method": {"name": "r²SCAN", "program": "dft", "known_error": "In our tests on 74 crystals, 83 quadrupole couplings of various elements lay typically 10% from the measured ones, and within 25% four times in five, though small ones can be far off."}, "notes": ["The gradients are for atoms at rest. Vzz is the tensor's principal value of largest size. A coupling is the size of eQVzz/h, for the isotope's tabulated quadrupole moment Q (Stone, IAEA, INDC(NDS)-0833, 2021).", "Our tests had no ²H.", "The remaining notes are on the crystal's structure and ground state.", "The gap in r²SCAN is typically 20 to 30% too narrow, by our tests."], "values": {"sites": {"Rb": {"Vzz_1e21_V_per_m2": 0.0}, "K": {"Vzz_1e21_V_per_m2": 0.0}, "Al": {"Vzz_1e21_V_per_m2": 0.0}, "H": {"Vzz_1e21_V_per_m2": 0.64, "asymmetry": 0.0, "Vzz_axis": "along ⟨100⟩ (towards a neighbouring Al)", "isotope": "2H", "quadrupole_coupling_size_MHz": 0.044, "highest_NQR_line_MHz": 0.033}}}, "structure": {"cell": {"a": 8.617}, "sites": [["Rb", "8c", 0.25, 0.25, 0.25], ["K", "4a", 0, 0, 0], ["Al", "4b", 0.5, 0.5, 0.5], ["H", "24e", 0.2949, 0, 0]], "relaxed_in": "r²SCAN", "starting_structure": "a calculated one from the Alexandria database"}, "ground_state": {"method": "r²SCAN", "program": "dft", "energy_above_hull_meV_per_atom": 0, "magnetic_order": "none"}, "notes_on_the_results": {"notes": ["Among the atoms of H, Vzz lies along 3 different directions."]}, "run_times": {"this_property": ["r²SCAN single point with electric field gradients (10 atoms, 6×6×6 k-mesh): 6 s on 4 vCPUs (Intel Xeon)."]}}